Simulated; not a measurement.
{"formula": "BaC8", "space_group": "P6/mmm", "property": "electric field gradients and quadrupole couplings", "method": {"name": "r²SCAN", "program": "dft", "known_error": "In our tests on 74 crystals, 83 quadrupole couplings of various elements lay typically 10% from the measured ones, and within 25% four times in five, though small ones can be far off."}, "notes": ["The gradients are for atoms at rest. Vzz is the tensor's principal value of largest size. A coupling is the size of eQVzz/h, for the isotope's tabulated quadrupole moment Q (Stone, IAEA, INDC(NDS)-0833, 2021). A site's number counts its element's sites in the structure's order."], "caution": "Some of these results are doubtful; see the notes after them.", "structure": {"cell": {"a": 4.97, "c": 5.267}, "sites": [["Ba", "1a", 0, 0, 0], ["C", "2d", "1/3", "2/3", 0.5], ["C", "6m", 0.1669, 0.3338, 0.5]], "relaxed_in": "r²SCAN", "starting_structure": "a calculated one, made by putting other elements into a structure from the Materials Project or the Crystallography Open Database and relaxing it with the learned potential PET-OMat"}, "values": {"sites": {"Ba": {"Vzz_1e21_V_per_m2": -23.5, "asymmetry": 0.0, "Vzz_axis": "along c", "isotope": "137Ba", "quadrupole_coupling_size_MHz": 134, "highest_NQR_line_MHz": 67.1}, "C1": {"Vzz_1e21_V_per_m2": 1.77, "asymmetry": 0.0}, "C2": {"Vzz_1e21_V_per_m2": 0.88, "asymmetry": 0.16}}}, "ground_state": {"method": "r²SCAN", "program": "dft", "energy_above_hull_meV_per_atom": 8, "magnetic_order": "none"}, "notes_on_the_results": {"notes": ["At C1 and C2, a coarser mesh of k-points may change the gradient by up to a quarter, or by 0.04 × 10²¹ V/m² where it is small.", "The remaining notes are on the crystal's structure and ground state.", "The crystal lies 8 meV per atom above another structure of this formula, one from OQMD in space group Fddd."]}, "run_times": {"this_property": ["r²SCAN single point with electric field gradients (9 atoms, 4,624 k-points): 8 s on 16 vCPUs (AMD EPYC).", "r²SCAN single point with electric field gradients (9 atoms, 2,028 k-points): 12 s on 4 vCPUs (AMD EPYC).", "Together these used 2.9 vCPU-minutes."]}}